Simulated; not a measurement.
{"formula": "Ba2Cu3AgSb4", "space_group": "P-4m2", "property": "optical response and colour of a metal", "method": {"name": "r²SCAN+rVV10", "program": "dft", "known_error": "In our tests on 21 metals, its reflectance near 633 nm missed the measured one by 4 percentage points in the median, but by 19 to 28 in copper, TiN and AuAl₂, and in an earlier test by 38 in VN."}, "notes": ["The spectrum is that of independent particles, without local fields or spin–orbit coupling. The free electrons' damping isn't calculated, but taken as 0.1 eV. The transitions between bands are smeared by 0.1 eV, and their lifetimes, which would smooth peaks and dips, are left out.", "A reflectance is a flat surface's at normal incidence, and the colour is that of its mirror reflection in daylight. They and ε are means over polarisations. The film is free-standing and has that mean ε, and the sunlight is AM1.5G. The sphere is far smaller than the wavelength, and a value for a range is a mean over photon energy. The dip is the lowest clear local minimum from 390 to 750 nm, and its place is only rough.", "r²SCAN+rVV10 puts the filled d bands of Cu too high, so any transitions from them begin too low, in a true metal by some tenths of an eV.", "The lowest plasmon is taken as the first energy at which ε₁ rises through zero with an ε₂ under 2, or under 5 if that zero is sharp. The strongest peak of energy loss can lie far higher. Over 8 eV ε₁ often grazes zero, so the plasmon can be many eV wide, and another zero could have counted. Its energy hasn't been tested against measurement."], "values": {"unscreened_plasma_energy_of_free_electrons_eV": 4.38, "least_unscreened_plasma_energy_over_polarisations_eV": 2.47, "polarisation_of_plasmon_and_onset": "across c", "lowest_plasmon_eV": 12.11, "interband_onset_eV": null, "reflectance_percent": {"450 nm": 47, "550 nm": 39, "633 nm": 34, "650 nm": 33}, "permittivity_at_633_nm": {"ε1": 9.1, "ε2": 7.5}, "dip_in_reflectance": {"wavelength_nm": 670, "reflectance_percent": 33}, "interband_ε2": {"0.5 eV": 39, "0.75 eV": 21, "1 eV": 12, "1.25 eV": 6.6, "1.5 eV": 5.1, "2 eV": 8.2, "3 eV": 16, "5 eV": 7.4}, "colour_CIELAB": {"L*": 68, "a*": 0, "b*": -9, "C*": 9}, "sunlight_absorbed_by_an_opaque_piece_percent": 50, "daylight_through_a_10_nm_film_percent": 35, "width_of_hyperbolic_range_eV": 0.15, "absorption_of_a_small_sphere_in_water_um2_per_um3": {"400 to 700 nm": 12, "700 to 1350 nm": 11}, "mean_interband_ε2_from_800_to_2500_nm": 15}, "structure": {"cell": {"a": 4.724, "c": 10.787}, "sites": [["Ba", "2g", 0, 0.5, 0.2445], ["Cu", "1a", 0, 0, 0], ["Cu", "2g", 0, 0.5, 0.6216], ["Ag", "1b", 0.5, 0.5, 0], ["Sb", "1c", 0.5, 0.5, 0.5], ["Sb", "1d", 0, 0, 0.5], ["Sb", "2g", 0, 0.5, 0.8648]], "relaxed_in": "r²SCAN+rVV10", "starting_structure": "a calculated one from the Alexandria database"}, "ground_state": {"method": "r²SCAN+rVV10", "program": "dft", "energy_above_hull_meV_per_atom": 12, "magnetic_order": "none"}, "notes_on_the_results": {"notes": ["The free electrons' plasma energy is 4.38 eV (5.1 across c and 2.5 along c). The plasmon is given for light polarised across c, where the crystal conducts best. That polarisation's ε₁ first rises through zero at 1.72 eV, but with an ε₂ of 7.1 that is too damped to count as a plasmon. The lowest zero that is sharp, or has little loss, is the plasmon at 12.11 eV.", "Up to 8 eV, the mean ε₂ of the transitions between bands has a local peak of 17 at 2.8 eV. For light polarised across c, the ε₂ of the transitions between bands is already over 1 at 0.3 eV, the lowest energy that is looked at, so no onset is given. A clear window, in which it stays under 1 just above the plasmon, is looked for only where the plasmon lies under 5 eV.", "At 633 nm, by axis, ε is 4.1 + 7.3i across c and 19 + 7.9i along c. Depending on the polarisation, it reflects 30% across c and 42% along c, a contrast of 11 points by the unrounded values.", "Between 0.5 and 5 eV, a small sphere of it in water absorbs with its most prominent peak at 1.56 eV, where its cross-section for each volume is 16 μm² per μm³ and ε is −2.9 + 7.1i for the polarisation that absorbs most. By 5 eV that cross-section has risen further, to 68. The sphere's plasmon needs ε₁ near −3.5 and a small ε₂.", "From 1.24 eV to 1.39 eV the crystal is hyperbolic: ε₁ is negative for one polarisation and positive for another, and in both larger in size than ε₂. The loss matters least at 1.29 eV, where ε is −12 + 8.9i across c and 4.5 + 3.3i along c. Its lower end is set by the positive ε₁, and just beyond it ε is 3.3 + 3.5i along c. Its upper end is set by the negative ε₁, and just beyond it ε is −7.4 + 7.6i across c."]}, "run_times": {"this_property": ["r²SCAN+rVV10 single point with independent-particle optics (10 atoms, 256 k-points, 128-point k-mesh for the optics, 158 bands, k·p interpolation between the k-points): 2.1 min on 4 vCPUs (AMD EPYC)."]}}